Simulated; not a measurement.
{"formula": "PrSc3(BO3)4", "space_group": "C2/c", "property": "electric field gradients and quadrupole couplings", "method": {"name": "r²SCAN", "program": "our DFT code", "known_error": "In our tests on 74 crystals, 83 quadrupole couplings of various elements lay typically 10% from the measured ones, and within 25% four times in five, though small ones can be far off."}, "notes": ["The gradients are for atoms at rest. Vzz is the tensor's principal value of largest size. A coupling is the size of eQVzz/h, for the isotope's tabulated quadrupole moment Q (Stone, IAEA, INDC(NDS)-0833, 2021). A site's number counts its element's sites in the structure's order.", "Any hyperfine field from the 4f moments of Pr is left out.", "The remaining notes are on the crystal's structure and ground state.", "Pr is calculated as trivalent, with its 4f electrons held in the core, so their moment and levels are left out. Its PAW file is pslibrary's, regenerated with an added f projector that was set by agreement with VASP.", "Pr's filled 4f level can really lie above the anions' bands, and narrow the gap greatly.", "The gap in r²SCAN is usually too narrow, unless a real 4f level lies inside it."], "caution": "Some of these results are doubtful; see the notes after them.", "values": {"sites": {"Pr": {"Vzz_1e21_V_per_m2": null}, "Sc1": {"Vzz_1e21_V_per_m2": -2.07, "asymmetry": 0.47, "isotope": "45Sc", "quadrupole_coupling_size_MHz": 11.0, "highest_NQR_line_MHz": 2.31}, "Sc2": {"Vzz_1e21_V_per_m2": 2.13, "asymmetry": 0.8, "isotope": "45Sc", "quadrupole_coupling_size_MHz": 11.3, "highest_NQR_line_MHz": 2.26}, "B1": {"Vzz_1e21_V_per_m2": 2.76, "asymmetry": 0.07, "Vzz_axis": "at 89° to its shortest bond (to O)", "isotope": "11B", "quadrupole_coupling_size_MHz": 2.71, "highest_NQR_line_MHz": 1.35}, "B2": {"Vzz_1e21_V_per_m2": 2.78, "asymmetry": 0.04, "Vzz_axis": "at 89° to its shortest bond (to O)", "isotope": "11B", "quadrupole_coupling_size_MHz": 2.73, "highest_NQR_line_MHz": 1.36}, "O1": {"Vzz_1e21_V_per_m2": -5.46, "asymmetry": 0.86, "isotope": "17O", "quadrupole_coupling_size_MHz": 3.38, "highest_NQR_line_MHz": 0.915}, "O2": {"Vzz_1e21_V_per_m2": -5.4, "asymmetry": 0.93, "isotope": "17O", "quadrupole_coupling_size_MHz": 3.34, "highest_NQR_line_MHz": 0.894}, "O3": {"Vzz_1e21_V_per_m2": -6.24, "asymmetry": 0.83, "isotope": "17O", "quadrupole_coupling_size_MHz": 3.86, "highest_NQR_line_MHz": 1.05}, "O4": {"Vzz_1e21_V_per_m2": -5.39, "asymmetry": 0.95, "isotope": "17O", "quadrupole_coupling_size_MHz": 3.33, "highest_NQR_line_MHz": 0.889}, "O5": {"Vzz_1e21_V_per_m2": -5.53, "asymmetry": 0.92, "isotope": "17O", "quadrupole_coupling_size_MHz": 3.42, "highest_NQR_line_MHz": 0.916}, "O6": {"Vzz_1e21_V_per_m2": -5.71, "asymmetry": 0.92, "isotope": "17O", "quadrupole_coupling_size_MHz": 3.54, "highest_NQR_line_MHz": 0.948}}}, "structure": {"cell": {"a": 7.723, "b": 9.862, "c": 12.039, "beta": 105.2}, "sites": [["Pr", "4e", 0, 0.0347, 0.25], ["Sc", "4e", 0, 0.5745, 0.25], ["Sc", "8f", 0.0479, 0.2503, 0.5251], ["B", "8f", 0.2018, 0.3042, 0.2261], ["B", "8f", 0.2456, 0.0246, 1.0001], ["O", "8f", 0.069, 0.2364, 0.1483], ["O", "8f", 0.0982, 0.0903, 0.9323], ["O", "8f", 0.1117, 0.4051, 0.9317], ["O", "8f", 0.1617, 0.2716, 0.7053], ["O", "8f", 0.2026, 0.4422, 0.2402], ["O", "8f", 0.2468, 0.1151, 0.4949]], "relaxed_in": "r²SCAN", "starting_structure": "a measured one from the Crystallography Open Database"}, "ground_state": {"method": "r²SCAN", "program": "our DFT code", "energy_above_hull_meV_per_atom": 0, "magnetic_order_without_4f_moments": "none"}, "notes_on_the_results": {"notes": ["In 10²¹ V/m², Vzz comes out as −7.49 (asymmetry 0.41) at Pr. That isn't given as a value, since the 4f electrons are frozen as a round shell, which leaves out their own gradient.", "By Löwdin's projections, B1's p orbital along the axis of Vzz holds 0.52 electrons, and the two across it 0.64 each on average; B2's p orbital along the axis of Vzz holds 0.51 electrons, and the two across it 0.64 each on average. These counts move charge from anions to cations, so they compare only between sites with like neighbours, and to about 0.03 electron. In our tests an imbalance of under 0.2 electron followed the gradient poorly.", "Where the asymmetry is near 1, Vzz's sign and axis say little."]}, "run_times": {"this_property": ["Our DFT code, r²SCAN single point with electric field gradients (40 atoms, 96 k-points): 18 s on 16 vCPUs (AMD EPYC).", "Our DFT code, r²SCAN single point (40 atoms, 96 k-points): 25 s on 16 vCPUs (AMD EPYC).", "Together these used 11 vCPU-minutes."]}}